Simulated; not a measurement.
{"material": "amorphous Hf₀.₇Sr₀.₃O₁.₇ on SiGe", "family": "amorphous insulators on silicon, germanium and other cubic channels", "design": {"channel": "SiGe", "host": "Hf", "guest": "Sr", "share": 0.3, "nitrogen": 0}, "what": "one periodic stack of amorphous Hf₀.₇Sr₀.₃O₁.₇ and SiGe(001), with two interfaces", "formula": "Hf30Sr13Ge44O89Si44", "method": "A stack is periodic, with two abrupt interfaces on SiGe(001), and has no native oxide, interlayer, hydrogen or fixed charge. The insulator has just enough extra anions to take the electrons of the faces' cut bonds. The channel is an unstrained, ordered cell of eight atoms, and not a random alloy. The insulator was melted and quenched between the faces by the learned potential PET-MAD, with every mass set to 25 u, under restraints that keep the channel whole, its back bonds free of anions, the anions apart and the film unpolarised. Then r²SCAN relaxed it for up to about eight steps at one k-point, with the channel's inner planes held, and lined up the two sides by the potentials at their atoms. The insulator's edges are medians over 6 cells of the glass alone, which PET-MAD quenched and r²SCAN relaxed. They are from PBE0 with 1/ε∞ of exact exchange, in one snapshot of PET-MAD's zero-point and 300 K vibrations. The channel's edges are HSE06's at r²SCAN's lattice, with the valence edge raised as spin–orbit coupling raises r²SCAN's. The code is our DFT code, but for the channel's lattice and spin–orbit shift and the glass's ε∞, which are VASP's.", "check_against_measurements": {"summary": "This method failed its check, against internal photoemission from one group on 12 channels and photoemission from seven groups on silicon. Between channels, a change in the insulator's conduction edge over the channel's valence edge was 0.68 eV off (root mean square), where 0.5 was allowed and predicting no change gives 0.70. A change of insulator was 0.69 eV off for electrons, against 0.64, and 0.87 for holes, against 0.92. Without silica, both were about twice as far off as predicting no change. Against internal photoemission, the conduction edges of insulators other than silica lay 0.5 eV too low on silicon, on average, and 0.5 eV too high on germanium. Barriers for holes were 0.7 eV too high on average, and Al₂O₃'s and HfO₂'s on silicon 0.9 to 2.3 eV too high. Nine of the alloy channels weren't compared, SiGe among them. The channel's gap, which the barrier for electrons subtracts, is unchecked, as are the density, the permittivity and the bonds.", "properties": {}}, "caveats": ["The potential feels no long-range field, and it sets where the ions near the interface end up, and so the interface's dipole. Melting eight pairs again in r²SCAN moved their mean barriers by up to 0.7 eV, and the standard errors leave that out.", "A stack has a gap if r²SCAN gives it over 0.3 eV at its one k-point. The others are averaged in, and the mean is unsound if they are the majority.", "By our own rule, a cell is partly crystallised if its cations' strongest Bragg peak is over half a perfect crystal's. Glassy ones have 0.15 to 0.4 of it, and some lie between.", "The hybrid's gaps of these glasses can miss those of real films by about 2 eV either way. Silica's is 9.9 eV against a measured 8.9 (Afanas'ev and Stesmans, 2000)."], "this_stack": {"electron_barrier_ev": 2.125, "hole_barrier_ev": 3.063, "r2scan_gap_at_one_k_point_ev": 0.073}, "mean_of_all_stacks": {"electron_barrier_ev": 2.19, "hole_barrier_ev": 2.999, "percent_with_a_gap": 90.0}, "partly_crystallised": false, "strongest_bragg_peak_of_the_cations": 0.249, "mean_atom_of_the_channel_faces": {"bonds_to_insulator_anions": 2.062, "bonds_to_insulator_cations": 0.062, "bonds_along_the_face": 0.0, "share_with_under_four_bonds": 0.062}, "largest_force_left_ev_angstrom": 0.187, "quench_ps": 14.1, "structure_from_learned_potential": {"lattice_angstrom": [[11.106, 0.0, 0.0], [0.0, 11.106, 0.0], [0.0, 0.0, 31.467]], "sites_fractional": [["Si", 0.0158, 0.0192, 0.4512], ["Ge", 0.2406, 0.217, 0.4578], ["Si", 0.9835, 0.4702, 0.4444], ["Ge", 0.2766, 0.7787, 0.4388], ["Si", 0.4885, 0.9831, 0.4267], ["Ge", 0.7539, 0.2761, 0.4517], ["Si", 0.5027, 0.5241, 0.4439], ["Ge", 0.7274, 0.7162, 0.447], ["Si", 0.1258, 0.3632, 0.4024], ["Ge", 0.3678, 0.1307, 0.3952], ["Si", 0.1171, 0.8861, 0.4008], ["Ge", 0.3797, 0.6294, 0.3947], ["Si", 0.6137, 0.3787, 0.4022], ["Ge", 0.8751, 0.1273, 0.4052], ["Si", 0.6295, 0.8604, 0.3953], ["Ge", 0.8821, 0.6182, 0.4009], ["Si", 0.0016, 0.2472, 0.3562], ["Ge", 0.2413, 0.0013, 0.3528], ["Si", 0.0026, 0.7505, 0.3562], ["Ge", 0.242, 0.4966, 0.3553], ["Si", 0.5025, 0.2527, 0.3545], ["Ge", 0.7516, 0.0025, 0.356], ["Si", 0.5047, 0.7476, 0.3508], ["Ge", 0.7449, 0.4995, 0.3555], ["Si", 0.1223, 0.125, 0.3088], ["Ge", 0.3778, 0.375, 0.3088], ["Si", 0.1223, 0.625, 0.3088], ["Ge", 0.3778, 0.875, 0.3088], ["Si", 0.6223, 0.125, 0.3088], ["Ge", 0.8778, 0.375, 0.3088], ["Si", 0.6223, 0.625, 0.3088], ["Ge", 0.8778, 0.875, 0.3088], ["Si", 0.0027, 0.0, 0.2647], ["Ge", 0.2472, 0.25, 0.2647], ["Si", 0.0027, 0.5, 0.2647], ["Ge", 0.2472, 0.75, 0.2647], ["Si", 0.5027, 0.0, 0.2647], ["Ge", 0.7472, 0.25, 0.2647], ["Si", 0.5027, 0.5, 0.2647], ["Ge", 0.7472, 0.75, 0.2647], ["Si", 0.1223, 0.375, 0.2206], ["Ge", 0.3778, 0.125, 0.2206], ["Si", 0.1223, 0.875, 0.2206], ["Ge", 0.3778, 0.625, 0.2206], ["Si", 0.6223, 0.375, 0.2206], ["Ge", 0.8778, 0.125, 0.2206], ["Si", 0.6223, 0.875, 0.2206], ["Ge", 0.8778, 0.625, 0.2206], ["Si", 0.0027, 0.25, 0.1765], ["Ge", 0.2472, 0.0, 0.1765], ["Si", 0.0027, 0.75, 0.1765], ["Ge", 0.2472, 0.5, 0.1765], ["Si", 0.5027, 0.25, 0.1765], ["Ge", 0.7472, 0.0, 0.1765], ["Si", 0.5027, 0.75, 0.1765], ["Ge", 0.7472, 0.5, 0.1765], ["Si", 0.1223, 0.125, 0.1324], ["Ge", 0.3778, 0.375, 0.1324], ["Si", 0.1223, 0.625, 0.1324], ["Ge", 0.3778, 0.875, 0.1324], ["Si", 0.6223, 0.125, 0.1324], ["Ge", 0.8778, 0.375, 0.1324], ["Si", 0.6223, 0.625, 0.1324], ["Ge", 0.8778, 0.875, 0.1324], ["Si", 0.0024, 0.9991, 0.0861], ["Ge", 0.2537, 0.2451, 0.0916], ["Si", 0.0089, 0.4939, 0.09], ["Ge", 0.2499, 0.7474, 0.0865], ["Si", 0.5075, 0.9944, 0.0876], ["Ge", 0.7473, 0.2541, 0.0881], ["Si", 0.5068, 0.4953, 0.0874], ["Ge", 0.7479, 0.7504, 0.087], ["Si", 0.144, 0.3787, 0.049], ["Ge", 0.3896, 0.1335, 0.0482], ["Si", 0.1216, 0.868, 0.0411], ["Ge", 0.3837, 0.6211, 0.044], ["Si", 0.6165, 0.3637, 0.0406], ["Ge", 0.8858, 0.1415, 0.0443], ["Si", 0.621, 0.8708, 0.0398], ["Ge", 0.8854, 0.6173, 0.0484], ["Si", 0.0496, 0.2425, 0.004], ["Ge", 0.2492, 0.0213, 0.0064], ["Si", 0.9988, 0.7292, 0.9989], ["Ge", 0.2798, 0.4765, 0.9979], ["Si", 0.4875, 0.2444, 0.9918], ["Ge", 0.7295, 0.0375, 0.0036], ["Si", 0.5195, 0.715, 0.9947], ["Ge", 0.7401, 0.5117, 0.0039], ["O", 0.4606, 0.0943, 0.5703], ["Hf", 0.4695, 0.9949, 0.8263], ["Sr", 0.5989, 0.4201, 0.5456], ["O", 0.1638, 0.8901, 0.7395], ["O", 0.7547, 0.0919, 0.7901], ["O", 0.5447, 0.8039, 0.6096], ["O", 0.8035, 0.0019, 0.7188], ["Sr", 0.398, 0.9001, 0.7199], ["O", 0.2318, 0.6981, 0.4846], ["O", 0.5151, 0.6142, 0.7983], ["O", 0.5277, 0.4368, 0.7429], ["O", 0.5942, 0.1168, 0.9859], ["O", 0.9001, 0.1667, 0.851], ["O", 0.5544, 0.0594, 0.4633], ["O", 0.8058, 0.4794, 0.9545], ["O", 0.7102, 0.2548, 0.7032], ["Sr", 0.2606, 0.7918, 0.9252], ["Hf", 0.2001, 0.8127, 0.8024], ["O", 0.6378, 0.6308, 0.9891], ["Hf", 0.0779, 0.4673, 0.5955], ["O", 0.238, 0.0695, 0.5944], ["Hf", 0.6389, 0.4201, 0.6901], ["Hf", 0.4559, 0.9941, 0.5148], ["O", 0.114, 0.2799, 0.8412], ["O", 0.3864, 0.523, 0.6386], ["O", 0.8021, 0.5418, 0.8255], ["O", 0.4798, 0.0381, 0.6518], ["Hf", 0.1287, 0.0608, 0.7185], ["O", 0.5818, 0.1115, 0.8743], ["Hf", 0.2356, 0.5179, 0.4993], ["O", 0.191, 0.2092, 0.6769], ["O", 0.2657, 0.1196, 0.7537], ["O", 0.4654, 0.2969, 0.6739], ["O", 0.2061, 0.5372, 0.5579], ["Hf", 0.1949, 0.1415, 0.8123], ["Hf", 0.798, 0.8574, 0.9264], ["O", 0.4501, 0.2124, 0.942], ["O", 0.3263, 0.1259, 0.5011], ["Hf", 0.2977, 0.3794, 0.6627], ["O", 0.6287, 0.8238, 0.7126], ["O", 0.6305, 0.5996, 0.6684], ["O", 0.0246, 0.3151, 0.9592], ["Hf", 0.6813, 0.9311, 0.7626], ["O", 0.9506, 0.6371, 0.728], ["O", 0.617, 0.9329, 0.5316], ["O", 0.0241, 0.7606, 0.8146], ["Hf", 0.7143, 0.1934, 0.8418], ["O", 0.782, 0.3417, 0.8708], ["O", 0.3319, 0.4477, 0.8136], ["Hf", 0.075, 0.4796, 0.9354], ["O", 0.7741, 0.7432, 0.5001], ["O", 0.3684, 0.8722, 0.7977], ["O", 0.4268, 0.3113, 0.585], ["O", 0.8221, 0.4514, 0.6705], ["Hf", 0.9193, 0.6417, 0.7898], ["O", 0.5994, 0.5052, 0.8704], ["Hf", 0.3821, 0.5543, 0.7578], ["O", 0.3668, 0.8754, 0.5489], ["O", 0.4146, 0.6775, 0.7126], ["Hf", 0.8254, 0.2715, 0.6346], ["O", 0.3327, 0.9793, 0.9607], ["Sr", 0.9302, 0.9589, 0.8169], ["Sr", 0.4539, 0.2349, 0.7516], ["Hf", 0.7683, 0.5207, 0.8927], ["O", 0.6232, 0.8972, 0.8237], ["O", 0.7306, 0.5299, 0.7446], ["O", 0.5274, 0.0301, 0.7624], ["Sr", 0.7194, 0.9347, 0.649], ["O", 0.6111, 0.6078, 0.4636], ["O", 0.6517, 0.3569, 0.625], ["Hf", 0.0954, 0.1392, 0.6266], ["O", 0.3644, 0.1547, 0.8311], ["O", 0.3941, 0.892, 0.4562], ["O", 0.8721, 0.3892, 0.4611], ["O", 0.4155, 0.928, 0.8832], ["Hf", 0.3878, 0.9332, 0.6074], ["O", 0.7082, 0.257, 0.5048], ["Hf", 0.8209, 0.5739, 0.6208], ["O", 0.9447, 0.2192, 0.6827], ["Sr", 0.9865, 0.7496, 0.5249], ["O", 0.4205, 0.488, 0.4855], ["O", 0.2377, 0.7048, 0.8562], ["O", 0.8159, 0.0316, 0.9567], ["Sr", 0.0235, 0.4246, 0.7202], ["O", 0.9593, 0.9526, 0.4917], ["O", 0.0756, 0.6466, 0.9646], ["Hf", 0.1944, 0.5373, 0.8349], ["O", 0.5986, 0.3072, 0.8124], ["Hf", 0.9446, 0.3475, 0.8351], ["O", 0.7044, 0.1364, 0.6153], ["O", 0.1319, 0.4792, 0.6539], ["Hf", 0.5334, 0.1972, 0.6236], ["O", 0.2302, 0.6433, 0.7773], ["O", 0.1302, 0.1259, 0.9868], ["O", 0.7961, 0.7769, 0.7711], ["Hf", 0.8432, 0.1724, 0.7368], ["O", 0.4059, 0.3718, 0.9964], ["O", 0.0531, 0.5297, 0.4852], ["Sr", 0.0745, 0.7615, 0.6739], ["O", 0.8397, 0.7238, 0.659], ["O", 0.0389, 0.4949, 0.8021], ["O", 0.3241, 0.8091, 0.6473], ["Hf", 0.462, 0.6742, 0.6522], ["Hf", 0.6355, 0.4852, 0.7999], ["O", 0.9029, 0.4061, 0.5968], ["O", 0.1501, 0.9813, 0.8325], ["Hf", 0.3007, 0.2139, 0.5575], ["Sr", 0.8, 0.0679, 0.5396], ["O", 0.8942, 0.8036, 0.9764], ["O", 0.6228, 0.9067, 0.9326], ["O", 0.233, 0.3255, 0.5041], ["O", 0.4488, 0.7287, 0.951], ["O", 0.9373, 0.1613, 0.5986], ["Sr", 0.4344, 0.3372, 0.8745], ["O", 0.1082, 0.1256, 0.4658], ["O", 0.9665, 0.4842, 0.8862], ["O", 0.0198, 0.1153, 0.7634], ["O", 0.7534, 0.6997, 0.8981], ["O", 0.8744, 0.3157, 0.7777], ["Hf", 0.6763, 0.7806, 0.5561], ["Hf", 0.7545, 0.6857, 0.7133], ["Sr", 0.9856, 0.1079, 0.9169], ["O", 0.9833, 0.627, 0.5964], ["O", 0.9162, 0.9221, 0.8891], ["O", 0.1693, 0.2989, 0.5953], ["O", 0.0771, 0.9882, 0.6619], ["O", 0.6978, 0.6008, 0.5762], ["Sr", 0.5421, 0.7283, 0.8706], ["Hf", 0.4978, 0.0302, 0.9278], ["O", 0.2846, 0.4258, 0.7217], ["O", 0.8116, 0.8571, 0.5797], ["O", 0.2116, 0.4775, 0.8972]]}, "structure_after_r2scan": {"lattice_angstrom": [[11.106, 0.0, 0.0], [0.0, 11.106, 0.0], [0.0, 0.0, 31.467]], "sites_fractional": [["Si", 0.016, 0.0193, 0.4489], ["Ge", 0.2393, 0.221, 0.4548], ["Si", 0.983, 0.4718, 0.4409], ["Ge", 0.278, 0.7811, 0.4371], ["Si", 0.4894, 0.983, 0.4243], ["Ge", 0.7558, 0.2774, 0.4486], ["Si", 0.5006, 0.5244, 0.4413], ["Ge", 0.7243, 0.7176, 0.4445], ["Si", 0.125, 0.3629, 0.4001], ["Ge", 0.368, 0.1315, 0.3937], ["Si", 0.1175, 0.8844, 0.4002], ["Ge", 0.3781, 0.6317, 0.3932], ["Si", 0.6123, 0.3774, 0.4011], ["Ge", 0.8737, 0.1269, 0.4042], ["Si", 0.6289, 0.8596, 0.3934], ["Ge", 0.8799, 0.6207, 0.3993], ["Si", 0.0001, 0.2455, 0.3552], ["Ge", 0.2408, 0.0005, 0.3524], ["Si", 0.0024, 0.751, 0.3552], ["Ge", 0.2423, 0.4959, 0.3544], ["Si", 0.5021, 0.2524, 0.3534], ["Ge", 0.7518, 0.0019, 0.355], ["Si", 0.5041, 0.7474, 0.3496], ["Ge", 0.7434, 0.4988, 0.3549], ["Si", 0.1223, 0.125, 0.3088], ["Ge", 0.3778, 0.375, 0.3088], ["Si", 0.1223, 0.625, 0.3088], ["Ge", 0.3778, 0.875, 0.3088], ["Si", 0.6223, 0.125, 0.3088], ["Ge", 0.8778, 0.375, 0.3088], ["Si", 0.6223, 0.625, 0.3088], ["Ge", 0.8778, 0.875, 0.3088], ["Si", 0.0027, 0.0, 0.2647], ["Ge", 0.2472, 0.25, 0.2647], ["Si", 0.0027, 0.5, 0.2647], ["Ge", 0.2472, 0.75, 0.2647], ["Si", 0.5027, 0.0, 0.2647], ["Ge", 0.7472, 0.25, 0.2647], ["Si", 0.5027, 0.5, 0.2647], ["Ge", 0.7472, 0.75, 0.2647], ["Si", 0.1223, 0.375, 0.2206], ["Ge", 0.3778, 0.125, 0.2206], ["Si", 0.1223, 0.875, 0.2206], ["Ge", 0.3778, 0.625, 0.2206], ["Si", 0.6223, 0.375, 0.2206], ["Ge", 0.8778, 0.125, 0.2206], ["Si", 0.6223, 0.875, 0.2206], ["Ge", 0.8778, 0.625, 0.2206], ["Si", 0.0027, 0.25, 0.1765], ["Ge", 0.2472, 0.0, 0.1765], ["Si", 0.0027, 0.75, 0.1765], ["Ge", 0.2472, 0.5, 0.1765], ["Si", 0.5027, 0.25, 0.1765], ["Ge", 0.7472, 0.0, 0.1765], ["Si", 0.5027, 0.75, 0.1765], ["Ge", 0.7472, 0.5, 0.1765], ["Si", 0.1223, 0.125, 0.1324], ["Ge", 0.3778, 0.375, 0.1324], ["Si", 0.1223, 0.625, 0.1324], ["Ge", 0.3778, 0.875, 0.1324], ["Si", 0.6223, 0.125, 0.1324], ["Ge", 0.8778, 0.375, 0.1324], ["Si", 0.6223, 0.625, 0.1324], ["Ge", 0.8778, 0.875, 0.1324], ["Si", 0.0004, 1.0, 0.0859], ["Ge", 0.2535, 0.2449, 0.0915], ["Si", 0.0066, 0.4958, 0.0896], ["Ge", 0.2469, 0.7501, 0.0866], ["Si", 0.505, 0.9964, 0.0863], ["Ge", 0.7466, 0.2553, 0.0877], ["Si", 0.5077, 0.4934, 0.0869], ["Ge", 0.7443, 0.7533, 0.0869], ["Si", 0.1362, 0.373, 0.0481], ["Ge", 0.3844, 0.1338, 0.0456], ["Si", 0.1172, 0.8687, 0.04], ["Ge", 0.39, 0.6316, 0.0449], ["Si", 0.6177, 0.3648, 0.0379], ["Ge", 0.8826, 0.1406, 0.0432], ["Si", 0.6198, 0.8732, 0.0373], ["Ge", 0.8807, 0.6197, 0.0483], ["Si", 0.0421, 0.24, 0.002], ["Ge", 0.2411, 0.0211, 0.0048], ["Si", 0.991, 0.7322, 0.9992], ["Ge", 0.2891, 0.4738, 0.0056], ["Si", 0.4834, 0.2426, 0.9895], ["Ge", 0.7254, 0.041, 0.0015], ["Si", 0.5207, 0.7178, 0.9921], ["Ge", 0.7413, 0.5169, 0.0013], ["O", 0.457, 0.1002, 0.5676], ["Hf", 0.45, 0.9977, 0.8236], ["Sr", 0.604, 0.4228, 0.5411], ["O", 0.1394, 0.8938, 0.7367], ["O", 0.7344, 0.0941, 0.7885], ["O", 0.5399, 0.8058, 0.6068], ["O", 0.788, 0.0046, 0.7172], ["Sr", 0.3768, 0.904, 0.7174], ["O", 0.2367, 0.7004, 0.4828], ["O", 0.4957, 0.6181, 0.7958], ["O", 0.5069, 0.4395, 0.7405], ["O", 0.5897, 0.1202, 0.9823], ["O", 0.8797, 0.168, 0.8501], ["O", 0.559, 0.058, 0.4603], ["O", 0.8204, 0.4941, 0.9517], ["O", 0.6879, 0.2575, 0.7032], ["Sr", 0.2477, 0.7891, 0.925], ["Hf", 0.1804, 0.8157, 0.8007], ["O", 0.6347, 0.6283, 0.9825], ["Hf", 0.0687, 0.4725, 0.5941], ["O", 0.2348, 0.0755, 0.5884], ["Hf", 0.6253, 0.4238, 0.6892], ["Hf", 0.4578, 0.0024, 0.5122], ["O", 0.0954, 0.28, 0.8385], ["O", 0.3692, 0.5268, 0.637], ["O", 0.7763, 0.5505, 0.823], ["O", 0.4808, 0.0411, 0.6478], ["Hf", 0.1053, 0.0654, 0.7154], ["O", 0.5614, 0.1146, 0.8714], ["Hf", 0.2325, 0.523, 0.4982], ["O", 0.1752, 0.2128, 0.6739], ["O", 0.2454, 0.1196, 0.7492], ["O", 0.4463, 0.2983, 0.6688], ["O", 0.1938, 0.5454, 0.556], ["Hf", 0.1742, 0.1428, 0.8084], ["Hf", 0.7891, 0.858, 0.9253], ["O", 0.4373, 0.2103, 0.9405], ["O", 0.3316, 0.1366, 0.4969], ["Hf", 0.28, 0.3818, 0.6616], ["O", 0.6101, 0.8268, 0.7095], ["O", 0.6168, 0.6012, 0.6652], ["O", 0.0116, 0.3149, 0.958], ["Hf", 0.6617, 0.9334, 0.7601], ["O", 0.9303, 0.6395, 0.7265], ["O", 0.6178, 0.9429, 0.5317], ["O", 0.0044, 0.7636, 0.8127], ["Hf", 0.6942, 0.1967, 0.84], ["O", 0.7621, 0.3461, 0.868], ["O", 0.311, 0.4559, 0.8146], ["Hf", 0.0298, 0.4851, 0.9343], ["O", 0.7672, 0.7499, 0.4975], ["O", 0.3471, 0.8774, 0.7946], ["O", 0.434, 0.3182, 0.5768], ["O", 0.8113, 0.4533, 0.6689], ["Hf", 0.9003, 0.645, 0.7883], ["O", 0.5792, 0.5072, 0.8688], ["Hf", 0.3605, 0.557, 0.7567], ["O", 0.3706, 0.8797, 0.5447], ["O", 0.3948, 0.6787, 0.7106], ["Hf", 0.8198, 0.2767, 0.6328], ["O", 0.3218, 0.978, 0.9586], ["Sr", 0.91, 0.9616, 0.8152], ["Sr", 0.4352, 0.2358, 0.7483], ["Hf", 0.7486, 0.526, 0.8893], ["O", 0.6035, 0.8994, 0.8207], ["O", 0.7096, 0.5312, 0.7415], ["O", 0.5081, 0.0322, 0.7596], ["Sr", 0.7077, 0.9406, 0.6474], ["O", 0.6115, 0.606, 0.4604], ["O", 0.6447, 0.3611, 0.6235], ["Hf", 0.0962, 0.1409, 0.6219], ["O", 0.3445, 0.1573, 0.8266], ["O", 0.3938, 0.8955, 0.4536], ["O", 0.8737, 0.3893, 0.4581], ["O", 0.4005, 0.9292, 0.8808], ["Hf", 0.3921, 0.9343, 0.6039], ["O", 0.7115, 0.2568, 0.5016], ["Hf", 0.8108, 0.5777, 0.6195], ["O", 0.9262, 0.2218, 0.6831], ["Sr", 0.9772, 0.7583, 0.5262], ["O", 0.4181, 0.4884, 0.4825], ["O", 0.2202, 0.7112, 0.8544], ["O", 0.808, 0.0322, 0.9538], ["Sr", 0.0063, 0.4286, 0.7197], ["O", 0.9589, 0.9567, 0.4902], ["O", 0.0651, 0.6458, 0.9651], ["Hf", 0.1724, 0.5432, 0.8356], ["O", 0.5784, 0.3088, 0.8101], ["Hf", 0.9266, 0.3476, 0.8332], ["O", 0.7016, 0.1425, 0.6124], ["O", 0.1154, 0.4823, 0.653], ["Hf", 0.5288, 0.2048, 0.6201], ["O", 0.2088, 0.6466, 0.7754], ["O", 0.1233, 0.126, 0.9835], ["O", 0.7764, 0.7797, 0.7689], ["Hf", 0.8223, 0.1762, 0.7358], ["O", 0.4113, 0.3822, 0.9892], ["O", 0.0546, 0.5339, 0.4805], ["Sr", 0.0552, 0.7648, 0.6732], ["O", 0.8232, 0.7291, 0.6574], ["O", 0.0191, 0.498, 0.8004], ["O", 0.3187, 0.8164, 0.6437], ["Hf", 0.4475, 0.6758, 0.651], ["Hf", 0.6138, 0.4879, 0.7975], ["O", 0.8938, 0.4128, 0.5944], ["O", 0.1301, 0.985, 0.83], ["Hf", 0.3009, 0.2235, 0.5536], ["Sr", 0.8016, 0.0737, 0.5383], ["O", 0.8864, 0.8024, 0.9748], ["O", 0.6134, 0.9081, 0.9283], ["O", 0.2263, 0.3305, 0.501], ["O", 0.4404, 0.7302, 0.9503], ["O", 0.9373, 0.1742, 0.5958], ["Sr", 0.4167, 0.3368, 0.8727], ["O", 0.1109, 0.1243, 0.4623], ["O", 0.9422, 0.4906, 0.8807], ["O", 0.0017, 0.1207, 0.7622], ["O", 0.7402, 0.7038, 0.8948], ["O", 0.8533, 0.3197, 0.7764], ["Hf", 0.6722, 0.7868, 0.5544], ["Hf", 0.7368, 0.6892, 0.7114], ["Sr", 0.9781, 0.1064, 0.9139], ["O", 0.975, 0.6327, 0.5965], ["O", 0.9069, 0.9197, 0.8873], ["O", 0.1745, 0.3095, 0.5945], ["O", 0.067, 0.9926, 0.6571], ["O", 0.6953, 0.606, 0.5727], ["Sr", 0.5288, 0.7347, 0.8692], ["Hf", 0.4854, 0.0289, 0.9257], ["O", 0.2666, 0.4252, 0.7211], ["O", 0.8119, 0.859, 0.5768], ["O", 0.1756, 0.4884, 0.8991]]}, "definitions": "The barrier for holes is the channel's valence edge less the insulator's, and that for electrons is the insulator's conduction edge less the channel's. By our own rule, the glass's valence edge passes over one filled level for every 20 anions, which in oxides usually puts it 0.2 to 0.7 eV under the highest, and with nitrogen can put it further. Its conduction edge passes over up to as many empty levels that are spread over fewer than ten atoms.", "run_times": ["r²SCAN and HSE06 on the channel's crystal in our DFT code (8 atoms): 40 s on 16 vCPUs (AMD EPYC).", "melt, quench and vibrations of the glass with PET-MAD, 6 runs (100 atoms): 2,120 to 2,501 s each on 4 vCPUs (AMD EPYC).", "r²SCAN relaxation of the glass in our DFT code, 6 runs (100 atoms): 233 to 700 s each on 16 vCPUs (AMD EPYC, Intel Xeon).", "levels of the glass in our DFT code, once with HSE06 and twice with dielectric-dependent PBE0, 6 runs (100 atoms): 541 to 2,048 s each on 16 vCPUs (AMD EPYC, Intel Xeon).", "melt and quench of the insulator on the channel with PET-MAD, 10 runs (220 atoms): 508 to 1,295 s each on 16 vCPUs (AMD EPYC, Intel Xeon).", "r²SCAN relaxation of the stack in our DFT code, 10 runs (220 atoms): 274 to 540 s each on 16 vCPUs (AMD EPYC, Intel Xeon)."]}